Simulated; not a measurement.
{"subject": "Diffusion of one Mo adatom on V(110)", "series": ["Adatoms on V(110), in which the adatom changes", "Mo adatoms on metals' bcc (110) faces, in which the substrate's metal changes"], "substrate": "The cell has V₆₄ and one adatom, in 10.25 × 10.25 Å at 109°, and is 21.7 Å high. It was cut from the bcc crystal (a = 2.959 Å in PBEsol), with close-packed rows along x, and its lowest 32 atoms are held. The clean slab was relaxed in each semilocal method, also from one random shake, which found nothing lower by over 0.02 eV. No other reconstruction was tried, whatever the real face does.", "method": {"PBEsol": "Plane-wave PAW in the DFT code, with a cutoff of 420 eV (the middle of a smooth one), 3 × 3 k-points centred on Γ, Gaussian smearing of 0.15 eV extrapolated to zero, and a dipole correction. Sites and saddles were run without spin, unless a test of each found a lower magnetic state. Each site and saddle is converged to 0.03 eV/Å on DFT's own forces, and each saddle's DFT curvature along its path is negative or nearly zero, unless a doubt says otherwise. Forces had an SCF tolerance of 1e-6 eV an atom, which is looser than the default. Each energy had the default, and the program's search for lower electronic states. In a magnetic slab that search keeps the order of the slab's moments.", "r²SCAN+rVV10": "Converged in the same way at its own lattice constant (+0.6%), with a cutoff of 450 eV. Its points began at PBEsol's, and it had no search of its own for other sites or paths.", "RPBE": "Converged in the same way at its own lattice constant (+2.1%), with a cutoff of 420 eV. Its points began at PBEsol's, and it had no search of its own for other sites or paths.", "search": "The learned potential PET-OMat-S v1.0.0 and then PET-OMAD-S v1.0.0, corrected to this case's 13 PBEsol points, proposed the structures. From 6 unlike places it found 1 site and traced 2 paths between sites, and 1 exchange with one surface atom, of which DFT followed the lowest if it came within about 0.6 eV of the hops. Every energy here is DFT's, but which sites a saddle joins, and the stability of each point in other directions, rest on that corrected potential. An exchange that DFT didn't follow can still end far below the adatom's lowest site.", "left_out": "The energies have no zero-point or thermal part, and no spin–orbit coupling. The cell is neutral, and the surface has no defects but those named."}, "known_errors": ["Against 87 measured barriers on flat faces, mostly of metals, r²SCAN+rVV10's median error is 26% (0.08 eV), more often too high than too low, which misses our mark of 20%. Between cases that share an adatom or a substrate and differ by over 0.1 eV, it has the right order in 169 of 186 pairs, with a mean error of 47% of the mean difference. The measurements have errors too, and those of different laboratories sometimes differ severalfold. On the 67 that all three have, the median errors are 25% in r²SCAN+rVV10, 26% in PBEsol and 19% in RPBE.", "Against 26 measured adsorption energies of metal atoms, nearly all on metals, r²SCAN+rVV10's median error is 26% (0.53 eV; always guessing the measured median gives 15%), and it binds too strongly in 21. That misses our mark of 10%.", "A harder search from other starts, begun on another potential, was made for 24 random cases of this sort. It changed none of 31 barriers by over 0.03 eV, and 2 more had a value in only one of the searches. Rearranged structures are only met by chance, and it met one over 0.1 eV below the usual search's lowest in 1 of those cases. In one its lowest site was 1.6 eV (20%) higher.", "In 15 random cases on flat metals, two more layers with a finer k-mesh and more vacuum changed barriers by a mean of 0.01 eV (2% of their mean size) and at most 0.03 eV, and adsorption energies by a mean of 0.04 eV (1% or less of their mean size) and at most 0.14 eV. In 1 case the larger cell gave no barrier. In one more the two cells' lowest sites were unlike structures, 2.8 eV apart.", "In 11 random cases on flat metals, a wider cell changed barriers by a mean of 0.01 eV (3% of their mean size) and at most 0.07 eV, and adsorption energies by a mean of 0.04 eV (1% of their mean size) and at most 0.11 eV. In one more the two cells' lowest sites were unlike structures, 1.1 eV apart."], "meanings": "An adsorption energy is from the clean slab and the free atom, and is negative where the atom binds. A barrier for hopping is the highest saddle on the lowest route that was found from the adatom's lowest site to a copy of it, less that site's energy. A structure counts as rearranged, and not as a site, if an atom of the slab has left its place, or if the adatom lies over 2 Å below where it would touch the slab from above (by covalent radii).", "doubts": ["Some of these results are doubtful; see the notes after them."], "energies_eV": {"barrier for hopping, in the easiest direction": {"PBEsol": 0.238, "r²SCAN+rVV10": 0.31, "RPBE": 0.238}, "adsorption energy": {"PBEsol": -5.896, "r²SCAN+rVV10": -4.571, "RPBE": -4.674}}, "agreement_between_methods": ["The barrier for hopping spans 0.072 eV among these 3 methods, or 27% of their mean size.", "The adsorption energy spans 1.325 eV among these 3 methods, or 26% of their mean size.", "They agree on the sign of each energy that more than one of them gives."], "rates_per_second": {"about": "At 25, 100, 250 and 400 °C, for crossing one copy of that saddle from the site that its barrier counts from, by transition-state theory with no tunnelling or recrossing. Every method takes PBEsol's prefactors, which treat the adatom alone, on a held slab, as a quantum harmonic oscillator. The prefactors haven't been checked against measurements, and an error of 0.1 eV in a barrier changes a rate 49-fold at 25 °C and 5.6-fold at 400 °C.", "hopping, in the easiest direction": {"prefactor": "1.9e12, 1.9e12, 1.9e12, 1.9e12 (from vibrations of 1.9, 3.0 and 6.6 THz at the site, and 3.0 and 6.7 THz across the saddle)", "PBEsol": "1.8e8, 1.1e9, 9.5e9, 3.1e10", "r²SCAN+rVV10": "1.1e7, 1.2e8, 1.9e9, 8.9e9", "RPBE": "1.8e8, 1.1e9, 9.5e9, 3.1e10", "fastest_over_slowest": "16, 9.4, 4.9, 3.5"}}, "routes_in_PBEsol": {"barrier for hopping, in the easiest direction": "Routes of this height span the whole plane. On the corrected potential one of them has 1 move, of 2.6 Å, and advances by (0.8, -2.4) Å."}, "sites_and_saddles_in_PBEsol": {"lowest site": {"place": "a long bridge (the lattice's own site)", "nearest_neighbours_A": "2 V at 2.24, 1 V at 2.62, 1 V at 2.63", "height_over_the_clean_slab's_outermost_atom_A": 1.57, "most_displaced_atom_of_the_slab": "V, by 0.11 Å", "adatom's_Bader_charge_e": -0.47, "adatom's_Hirshfeld_moment_muB": 0.0, "change_in_the_work_function_eV": -0.34, "atoms_around_the_adatom_A": "Mo 0.00 0.00 0.00; V 0.86 1.22 -1.67; V -0.87 -1.22 -1.67; V 1.77 -1.25 -1.49; V -1.77 1.25 -1.49; V 0.00 0.00 -3.66; V 0.06 -3.64 -1.53; V 3.45 1.16 -1.53; V -0.06 3.65 -1.53; V -3.46 -1.16 -1.53"}, "saddle of the hop": {"energy_over_the_lowest_site_eV": 0.238, "place": "a short bridge", "nearest_neighbours_A": "1 V at 2.20, 1 V at 2.21", "height_over_the_clean_slab's_outermost_atom_A": 1.65, "most_displaced_atom_of_the_slab": "V, by 0.19 Å", "adatom's_Bader_charge_e": -0.4, "adatom's_Hirshfeld_moment_muB": 0.0, "change_in_the_work_function_eV": -0.35, "adatom's_rough_share_of_the_motion_along_the_path": 0.81, "atoms_around_the_adatom_A": "Mo 0.00 0.00 0.00; V -1.38 0.00 -1.72; V 1.38 0.00 -1.72; V -0.36 -2.32 -1.57; V 0.36 2.33 -1.57; V 2.18 -2.45 -1.61; V -2.18 2.46 -1.61; V 0.42 -1.24 -3.66; V -0.42 1.24 -3.66; V 2.91 2.44 -1.59; V -2.91 -2.44 -1.59"}}, "clean_surface": {"work_function_eV": {"PBEsol": 4.88, "r²SCAN+rVV10": 4.93, "RPBE": 4.61}, "top_layer's_d_band_centre_from_the_Fermi_level_eV": {"PBEsol": {"V": 0.76}}, "largest_Hirshfeld_moment_of_an_atom_muB": {"PBEsol": 0.0, "r²SCAN+rVV10": 1.69, "RPBE": 0.61}}, "free_atom": {"moment_muB": {"PBEsol": 6.0, "r²SCAN+rVV10": 6.0, "RPBE": 6.0}}, "notes_on_the_results": {"doubts": ["The clean slab is magnetic in r²SCAN+rVV10 (up to 1.69 μB on an atom) and RPBE (up to 0.61 μB on an atom), but not in PBEsol. That magnetism may be an error of the functional, which its values then carry."]}, "run_times": ["r²SCAN+rVV10 relaxation of a bulk metal in the DFT code (1 atoms): 10 s on 8 vCPUs (AMD EPYC).", "r²SCAN+rVV10 relaxation of a clean slab (64 atoms): 3,314 s on 16 vCPUs (AMD EPYC).", "PBEsol relaxation of a bulk metal in the DFT code (1 atoms): 11 s on 8 vCPUs (AMD EPYC).", "PBEsol relaxation of a clean slab, 2 runs (64 atoms): 143 to 254 s each on 16 vCPUs (AMD EPYC).", "search for sites and paths on the learned potential PET-OMat-S v1.0.0 (65 atoms): 223 s on 8 vCPUs (AMD EPYC).", "PBEsol single points that steer the search in the DFT code, 4 runs (65 atoms): 36 to 513 s each on 16 vCPUs (Intel Xeon).", "search for sites and paths on the learned potential PET-OMAD-S v1.0.0, corrected to the DFT points so far, 2 runs (65 atoms): 272 to 422 s each on 8 vCPUs (AMD EPYC).", "PBEsol points that settle a minimum, and its search for lower states, in the DFT code (65 atoms): 265 s on 16 vCPUs (AMD EPYC).", "PBEsol points that settle a saddle, and its search for lower states, in the DFT code (65 atoms): 740 s on 16 vCPUs (Intel Xeon).", "PBEsol single point of a clean slab, with the search for lower states, in the DFT code (64 atoms): 211 s on 16 vCPUs (AMD EPYC).", "PBEsol states of a free atom in the DFT code (1 atoms): 10 s on 8 vCPUs (AMD EPYC).", "PBEsol single points for the adatom's vibrations in the DFT code, 2 runs (65 atoms): 241 to 244 s each on 16 vCPUs (AMD EPYC, Intel Xeon).", "r²SCAN+rVV10 single point of a clean slab, with the search for lower states, in the DFT code (64 atoms): 367 s on 16 vCPUs (AMD EPYC).", "r²SCAN+rVV10 states of a free atom in the DFT code (1 atoms): 25 s on 8 vCPUs (AMD EPYC).", "r²SCAN+rVV10 points that settle a minimum, and its search for lower states, in the DFT code (65 atoms): 2,258 s on 16 vCPUs (Intel Xeon).", "r²SCAN+rVV10 points that settle a saddle, and its search for lower states, in the DFT code (65 atoms): 3,952 s on 16 vCPUs (Intel Xeon).", "RPBE relaxation of a bulk metal in the DFT code (1 atoms): 10 s on 8 vCPUs (AMD EPYC).", "RPBE relaxation of a clean slab, 2 runs (64 atoms): 353 to 383 s each on 16 vCPUs (AMD EPYC).", "RPBE single point of a clean slab, with the search for lower states, in the DFT code (64 atoms): 347 s on 16 vCPUs (AMD EPYC).", "RPBE states of a free atom in the DFT code (1 atoms): 9 s on 8 vCPUs (AMD EPYC).", "RPBE points that settle a minimum, and its search for lower states, in the DFT code (65 atoms): 937 s on 16 vCPUs (AMD EPYC).", "RPBE points that settle a saddle, and its search for lower states, in the DFT code (65 atoms): 849 s on 16 vCPUs (AMD EPYC)."]}